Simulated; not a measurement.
{"formula": "Zr3Ru4Zn", "space_group": "R-3m", "property": "Mössbauer parameters", "of": {"nucleus": "99Ru"}, "method": {"name": "r²SCAN", "program": "dft", "known_error": "In our tests its isomer shifts missed 11 measured ones by 0.06 mm/s on average, of a range of 1.9."}, "notes": ["The parameters are for atoms at rest. Velocities are for the γ ray of 89.4 keV. The coupling is eQVzz, for the excited level's tabulated quadrupole moment Q of +231 mb (Stone, IAEA, INDC(NDS)-0833, 2021). A site's number counts its element's sites in the structure's order.", "The isomer shift is against Ru metal, from the density at the nucleus by a straight line that is fitted to the measured shifts of 11 sites. Four of those are complex ions, which we calculated in salts of our own choice. We haven't compared this nucleus's calculated couplings with measured ones."], "structure": {"cell": {"a": 4.537, "c": 21.919}, "sites": [["Zr", "3a", 0, 0, 0], ["Zr", "6c", 0, 0, 0.2428], ["Ru", "6c", 0, 0, 0.1221], ["Ru", "6c", 0, 0, 0.3756], ["Zn", "3b", 0, 0, 0.5]], "relaxed_in": "r²SCAN", "starting_structure": "a guess, made by putting other elements into another crystal's structure, and relaxing or resizing it with learned potentials"}, "values": {"sites": {"Ru1": {"isomer_shift_mm_per_s": -0.26, "quadrupole_coupling_mm_per_s": 0.84, "Vzz_1e21_V_per_m2": 10.9, "asymmetry": 0, "Vzz_axis": "along c (towards a neighbouring Zr)"}, "Ru2": {"isomer_shift_mm_per_s": -0.17, "quadrupole_coupling_mm_per_s": -0.18, "Vzz_1e21_V_per_m2": -2.38, "asymmetry": 0, "Vzz_axis": "along c (along its bonds to Zn and Zr)"}}, "mean_isomer_shift_mm_per_s": -0.21}, "ground_state": {"method": "r²SCAN", "program": "dft", "energy_above_hull_meV_per_atom": 2, "magnetic_order": "none"}, "notes_on_the_results": {"notes": ["By Löwdin's projections, Ru1's d orbitals hold 7.59 electrons, and dxy + dx²−y² − (dxz + dyz)/2 − dz² is +0.09, with z along the axis of Vzz; Ru2's d orbitals hold 7.48 electrons, and dxy + dx²−y² − (dxz + dyz)/2 − dz² is −0.01, with z along the axis of Vzz. These counts move charge from anions to cations, so they compare only between sites with like neighbours, and to about 0.03 electron. A positive imbalance makes Vzz more positive, but uneven p orbitals, which aren't counted, often outweigh it."]}, "run_times": {"this_property": ["r²SCAN single point with electric field gradients (8 atoms, 2,916 k-points): 15 s on 16 vCPUs (AMD EPYC).", "r²SCAN single point with electric field gradients (8 atoms, 1,372 k-points): 24 s on 4 vCPUs (AMD EPYC).", "r²SCAN single point (8 atoms, 864 k-points): 22 s on 4 vCPUs (AMD EPYC).", "Together these used 7.1 vCPU-minutes."]}}